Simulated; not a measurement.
{"formula": "LaSc2Pd", "space_group": "P4/mmm", "property": "plasma frequency and Fermi velocity", "method": {"name": "r²SCAN", "program": "The DFT code and BoltzTraP2 26.3.1", "known_error": "In our tests on 28 metals, its plasma frequencies missed the measured ones by 13% in the median and were mostly too high, most of all in the magnets Fe and FeSn, at 1.7 and 2.6 times the measured."}, "notes": ["BoltzTraP2 interpolated the bands from 495 irreducible k-points. The sums over the Fermi surface are at 300 K, without spin–orbit coupling. The plasma frequency is Drude's, unscreened. All electrons are taken to have one mean free path λ, which isn't calculated. Correlations that make electrons heavier are left out.", "These are the figures of the magnetic order that is given, and can change much with that order."], "caution": "The crystal's structure or ground state is in some doubt; see the notes after the results.", "values": {"plasma_frequency_eV": 3.49, "rms_fermi_velocity_1e5_m_per_s": 4.66, "resistivity_times_mean_free_path_1e-16_ohm_m2": 19.4, "lowest_plasma_frequency_eV": 1.92, "highest_plasma_frequency_eV": 4.06, "resistivity_times_mean_free_path_along_best_axis_1e-16_ohm_m2": 14.6, "resistivity_times_mean_free_path_along_worst_axis_1e-16_ohm_m2": 56.3}, "structure": {"cell": {"a": 3.406, "c": 8.219}, "sites": [["La", "1a", 0, 0, 0], ["Sc", "2h", 0.5, 0.5, 0.3114], ["Pd", "1b", 0, 0, 0.5]], "relaxed_in": "r²SCAN", "starting_structure": "a calculated one from the Alexandria database"}, "ground_state": {"method": "r²SCAN", "program": "dft", "energy_above_hull_meV_per_atom": 85, "magnetic_order": "antiferromagnetic"}, "notes_on_the_results": {"notes": ["The plasma frequency is 4.06 eV in the ab plane and 1.92 along c, with a root mean square of 3.49. On their own k-mesh, these sums have 0.51 states per eV and atom at the Fermi level.", "The resistivity times λ is 14.6 × 10⁻¹⁶ Ω m² in the ab plane and 56.3 along c, with a harmonic mean of 19.4.", "The remaining notes are on the crystal's structure and ground state.", "DFT often gives a metal weak moments that the real one lacks, so this one's may not be real."]}, "run_times": {"this_property": ["r²SCAN single point with band energies, 5 runs (4 atoms, 2,250 k-points, spin-polarised): from 23 s (bands at 90 k-points) to 44 s (bands at 216 k-points) on 16 vCPUs (AMD EPYC), summing to 2.6 min.", "BoltzTraP2, band interpolation and Boltzmann transport, 3 runs (4 atoms, 10 bands): from 5 s (90 irreducible k-points) to 6 s (495 irreducible k-points) on 4 vCPUs (Intel Xeon), summing to 17 s.", "Together these used 44 vCPU-minutes."]}}